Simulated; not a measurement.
{"formula": "MgGa2O4", "space_group": "Imma", "property": "phonon spectrum", "method": {"name": "harmonic phonons by finite displacements in r²SCAN", "program": "The DFT code for the forces and phonopy 4.13 for the interpolation, with our own scripts for the force constants and sums", "known_error": "In our tests of r²SCAN on insulators without moments, the highest optical frequency at Γ, without any longitudinal shift, was typically 1.3% from the measured one (91 crystals) and the entropy at 298 K 1.2% (62), with nine in ten within about 6 and 4%, but one soft polar mode was 30% too low."}, "notes": ["The force constants are from frozen waves at 5 distinct wavevectors, on a superlattice that is at least 11 Å across.", "The LO–TO splitting is from Born charges and ε∞ found by perturbation theory with r²SCAN.", "The optical frequencies at Γ are without the shift of the longitudinal modes.", "The sums over the modes are given whether or not the crystal survives to each temperature, and leave out anharmonicity and thermal expansion.", "An instability between the calculated wavevectors could be missed, as could a weak one to a uniform strain.", "The Debye temperature is that of a Debye spectrum with the same mean frequency, and can lie far from the usual one, which rests on the sound waves.", "The dispersion's lines are in the reciprocal axes of the conventional cell, and run from Γ up to the wave that doubles the primitive cell. A point with * is interpolated, which is least sure for the lowest branches, and can make a real mode imaginary. At ζ = 0 the longitudinal modes have their shift for that direction.", "Wavevectors q are in the reciprocal axes of the conventional cell.", "The remaining notes are on the crystal's structure and ground state.", "The gap in r²SCAN is typically 20 to 30% too narrow, by our tests."], "caution": "The crystal's structure or ground state is in some doubt; see the notes after the results.", "structure": {"cell": {"a": 5.814, "b": 5.898, "c": 8.241}, "sites": [["Mg", "4c", 0.25, 0.25, 0.25], ["Ga", "4a", 0, 0, 0], ["Ga", "4e", 0, 0.25, 0.6347], ["O", "8h", 0, 0.009, 0.2375], ["O", "8i", 0.2359, 0.25, 0.0003]], "relaxed_in": "r²SCAN", "starting_structure": "a calculated one from the Materials Project"}, "values": {"has_imaginary_modes": false, "highest_frequency_cm-1": 752, "optical_frequencies_at_gamma_cm-1": [147, 163, 191, 191, 207, 210, 211, 211, 224, 280, 302, 340, 345, 346, 352, 361, 380, 383, 402, 422, 432, 438, 438, 455, 465, 469, 498, 510, 519, 538, 550, 559, 581, 583, 607, 621, 642, 718, 733], "highest_longitudinal_frequency_at_gamma_cm-1": 752, "frequencies_at_zone_boundary_cm-1": {"q = (1/2, 0, 1/2)": [112, 114, 148, 151, 153, 186, 187, 202, 207, 231, 241, 303, 322, 322, 346, 357, 361, 361, 373, 374, 386, 388, 425, 433, 438, 448, 453, 458, 505, 523, 525, 530, 534, 538, 576, 583, 620, 632, 663, 666, 731, 738], "q = (0, 1/2, 1/2)": [119, 120, 127, 130, 174, 190, 202, 217, 231, 232, 248, 254, 281, 316, 338, 340, 345, 362, 385, 391, 408, 408, 417, 422, 426, 456, 466, 487, 493, 512, 515, 530, 533, 561, 570, 572, 598, 598, 683, 706, 730, 734], "q = (0, 0, 1)": [136, 139, 162, 171, 182, 191, 194, 197, 215, 238, 250, 288, 306, 310, 328, 334, 345, 349, 371, 384, 392, 404, 439, 447, 461, 466, 468, 485, 501, 505, 514, 526, 548, 555, 561, 583, 615, 625, 672, 680, 712, 741], "q = (1/2, 1/2, 0)": [143, 143, 155, 155, 189, 189, 208, 208, 230, 230, 242, 242, 317, 317, 343, 343, 355, 355, 370, 370, 414, 414, 427, 427, 443, 443, 475, 475, 507, 507, 547, 547, 554, 554, 576, 576, 583, 583, 691, 691, 722, 722]}, "dispersion_cm-1": {"(ζ, 0, 0)": {"ζ = 0": [0, 0, 0, 147, 163, 191, 194, 207, 210, 211, 211, 240, 280, 302, 340, 345, 346, 352, 361, 380, 400, 402, 422, 438, 438, 439, 465, 469, 498, 510, 519, 528, 538, 550, 581, 583, 607, 621, 642, 715, 718, 733], "ζ = 1/2*": [96, 129, 157, 168, 173, 176, 184, 193, 208, 226, 228, 284, 316, 333, 333, 357, 370, 372, 380, 386, 386, 388, 401, 429, 437, 450, 460, 470, 515, 524, 525, 529, 532, 539, 572, 597, 617, 634, 638, 698, 714, 737], "ζ = 1": [136, 139, 162, 171, 182, 191, 194, 197, 215, 238, 250, 288, 306, 310, 328, 334, 345, 349, 371, 384, 392, 404, 439, 447, 461, 466, 468, 485, 501, 505, 514, 526, 548, 555, 561, 583, 615, 625, 672, 680, 712, 741]}, "(0, ζ, 0)": {"ζ = 0": [0, 0, 0, 147, 168, 191, 192, 207, 210, 211, 211, 224, 280, 302, 340, 345, 346, 352, 361, 383, 402, 422, 432, 438, 438, 455, 460, 465, 498, 510, 519, 522, 538, 550, 559, 581, 583, 607, 642, 718, 733, 749], "ζ = 1/2*": [98, 129, 138, 174, 184, 189, 195, 211, 218, 223, 227, 257, 260, 328, 333, 363, 367, 373, 374, 376, 385, 405, 411, 423, 441, 457, 480, 485, 489, 519, 527, 530, 551, 555, 556, 568, 595, 597, 684, 711, 721, 734], "ζ = 1": [136, 139, 162, 171, 182, 191, 194, 197, 215, 238, 250, 288, 306, 310, 328, 334, 345, 349, 371, 384, 392, 404, 439, 447, 461, 466, 468, 485, 501, 505, 514, 526, 548, 555, 561, 583, 615, 625, 672, 680, 712, 741]}, "(0, 0, ζ)": {"ζ = 0": [0, 0, 0, 147, 163, 191, 191, 207, 211, 211, 215, 224, 282, 302, 340, 345, 346, 352, 361, 380, 383, 408, 432, 438, 438, 455, 465, 469, 482, 498, 519, 529, 538, 559, 559, 581, 607, 621, 642, 703, 733, 752], "ζ = 1/2*": [93, 99, 147, 161, 161, 179, 191, 197, 208, 216, 228, 251, 304, 304, 341, 351, 360, 374, 380, 383, 389, 406, 413, 418, 454, 461, 467, 470, 484, 500, 526, 526, 533, 552, 563, 578, 620, 636, 636, 693, 727, 746], "ζ = 1": [136, 139, 162, 171, 182, 191, 194, 197, 215, 238, 250, 288, 306, 310, 328, 334, 345, 349, 371, 384, 392, 404, 439, 447, 461, 466, 468, 485, 501, 505, 514, 526, 548, 555, 561, 583, 615, 625, 672, 680, 712, 741]}}, "density_of_states": {"bin_width_cm-1": 40, "percent_of_modes": [0, 1, 2, 6, 9, 8, 4, 3, 8, 11, 8, 7, 6, 9, 6, 3, 2, 4, 4]}, "mean_frequency_cm-1": 401, "mean_frequency_by_element_cm-1": {"Mg": 374, "Ga": 244, "O": 487}, "debye_temperature_of_the_mean_frequency_K": 770, "widest_gap_cm-1": 0, "zero_point_energy_meV_per_atom": 74.6, "vibrational_free_energy_meV_per_atom": {"50 K": 75, "100 K": 74, "200 K": 68, "298 K": 56, "600 K": -17, "1000 K": -167}, "vibrational_entropy_J_per_K_mol_atoms": {"50 K": 0.4, "100 K": 2.5, "200 K": 8.9, "298 K": 15.2, "600 K": 29.8, "1000 K": 41.9}, "isochoric_heat_capacity_J_per_K_mol_atoms": {"50 K": 1.3, "100 K": 5.4, "200 K": 13.5, "298 K": 18.1, "600 K": 22.8, "1000 K": 24.1}, "isochoric_specific_heat_at_298_K_J_per_g_K": 0.557, "mean_on_site_force_constant_N_per_m": {"Mg": 222, "Ga": 307, "O": 242}, "rms_displacement_along_one_axis_at_298_K_Å": {"Mg": 0.065, "Ga": 0.059, "O": 0.065}, "rms_displacement_along_one_axis_at_0_K_Å": {"Mg": 0.046, "Ga": 0.035, "O": 0.05}, "rms_displacement_by_axis_at_298_K_Å": {"Mg": {"a": 0.062, "b": 0.067, "c": 0.066}, "Ga": {"a": 0.062, "b": 0.057, "c": 0.057}, "O": {"a": 0.066, "b": 0.065, "c": 0.065}}}, "measured": ["Measured on Mg(GaO2)2 (alloy, Fd-3m): highest zone-centre phonon 744 cm⁻¹ (Raman)."], "ground_state": {"method": "r²SCAN", "program": "dft", "energy_above_hull_meV_per_atom": 6, "magnetic_order": "none"}, "notes_on_the_results": {"notes": ["The zone's boundary is listed only where a wave doubles the cell. The softest mode there has 76% of its kinetic energy on Ga and 19% on O, and moves the atoms mostly along b. Ga moves furthest.", "The spectrum has no gap wider than 6 cm⁻¹.", "The remaining notes are on the crystal's structure and ground state.", "The crystal lies 6 meV per atom above another structure of this formula, one from OQMD in space group P4_122."]}, "run_times": {"this_property": ["r²SCAN single point, 19 runs (14 atoms, 128 k-points): 12 to 27 s each on 4 vCPUs (AMD EPYC), summing to 7.6 min.", "r²SCAN single point, 46 runs (28 atoms, 64 k-points): 12 to 20 s each on 16 vCPUs (AMD EPYC), summing to 13 min.", "r²SCAN DFPT permittivity and Born charges with their ground state (14 atoms, 4×4×4 k-mesh, further k-points of its own for the field's response): 14 s on 16 vCPUs (AMD EPYC).", "phonopy, phonon spectrum and thermal properties from given force constants (14 atoms): 13 s on 4 vCPUs (Intel Xeon).", "phonopy, phonon density of states from given force constants (14 atoms): 8 s on 4 vCPUs (Intel Xeon).", "phonopy, phonon dispersion from given force constants (14 atoms): 3 s on 4 vCPUs (Intel Xeon).", "Together these used 4.0 vCPU-hours."]}}